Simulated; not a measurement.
{"formula": "BaCaOsO6", "space_group": "P312", "property": "orbital make-up of the electronic states", "method": {"name": "r²SCAN, with Löwdin's projections of the states", "program": "our DFT code", "known_error": "In our tests on 61 crystals, our DFT code and VASP agreed within 0.05 eV on a centre and 1 point on a share nine times in ten, but another choice of orbitals often changes a share by 10 to 60% of itself, and typically moves a centre by 0.1 eV, or by 0.3 for an early metal's d and 0.7 for a metal's p."}, "notes": ["Our DFT code projects the states on free atoms' orbitals, made orthogonal by Löwdin's method, and our own script averages over energy, so counts and shares are approximate.", "A shell's centre is the mean energy of the middle 80% of its filled states, over all its element's atoms, and its marks are the means around their 10% and 90% points. Its count includes its share of the bonds, so a formally empty shell has one too.", "What a shell has below the lowest energy that is counted, as in the 2s bands of N, O and F, is left out, so its count can be short.", "Energies are from the valence-band top, and states are counted down to −12 eV, or −17 for Ba 5p. A shell may have gaps between its marks, so its centre is a mean and needn't be a level. Weight in a distant band can pull a mark far out, and the centre too.", "The shares of the highest filled and the lowest empty state are means over any states that are degenerate with them. Those within 0.3 eV can differ, since a flatter band nearby can outweigh that state.", "The rest of the states lies in shells that aren't named, such as most elements' outer s, or in no orbital, as between the atoms. Most metals' empty p shells aren't projected on, so their neighbours' counts and shares take in part of that weight.", "The empty d shells of Ba and Ca are projected on for the shares, and not for the counts.", "The d shells of Ba and Ca are wide enough to take in part of the neighbours' states, so their weight in the filled states can be too high.", "These states are calculated without spin–orbit coupling, which would split Ba 5p and Os 5d.", "The remaining notes are on the crystal's structure and ground state.", "The gap in r²SCAN is typically 20 to 30% too narrow, by our tests."], "values": {"filled_shells": {"Ba 5p": {"electrons_per_atom": 5.9, "centre_eV": -10.32, "lower_mark_eV": -10.4, "upper_mark_eV": -9.4}, "Os 5d": {"electrons_per_atom": 4.6, "centre_eV": -5.34, "lower_mark_eV": -5.6, "upper_mark_eV": -5.2}, "O 2p": {"electrons_per_atom": 4.9, "centre_eV": -1.89, "lower_mark_eV": -5.3, "upper_mark_eV": -0.3}}, "shares_within_0.3_eV_of_the_valence_band_top_percent": {"O 2p": 96, "Ca 3d": 1, "Ba 5d": 1, "the rest": 2}, "shares_within_0.3_eV_of_the_conduction_band_bottom_percent": {"Os 5d": 44, "O 2p": 44, "Ba 5d": 6, "Ca 3d": 2, "the rest": 4}, "shares_of_the_highest_filled_state_percent": {"O 2p": 97, "the rest": 3}, "shares_of_the_lowest_empty_state_percent": {"Os 5d": 46, "O 2p": 38, "Ba 5d": 9, "Ca 3d": 2, "the rest": 4}}, "structure": {"cell": {"a": 5.621, "c": 5.424}, "sites": [["Ba", "1a", 0, 0, 0], ["Ca", "1d", "1/3", "2/3", 0.5], ["Os", "1f", "2/3", "1/3", 0.5], ["O", "6l", 0.4052, 0.0576, 0.6966]], "relaxed_in": "r²SCAN", "starting_structure": "a calculated one from the Alexandria database"}, "ground_state": {"method": "r²SCAN", "program": "our DFT code", "energy_above_hull_meV_per_atom": 37, "magnetic_order": "none"}, "notes_on_the_results": {"notes": ["The highest energy at which Ba 5p holds most of the states is −10.20 eV, and the next band begins 4.50 eV above that."]}, "run_times": {"this_property": ["Our DFT code, r²SCAN single point with density of states, 2 runs (9 atoms, 5×5×5 k-mesh, 1,440-point k-mesh for the density of states): 19 to 22 s each on 16 vCPUs (Intel Xeon).", "Of these, the runs added for the analysis of the shells (methods run: r²SCAN) used 5.1 vCPU-minutes.", "Of these, the runs added for the analysis of the band edges (methods run: r²SCAN) used 5.9 vCPU-minutes.", "A calculation may also rest on runs that weren't added for it."]}}